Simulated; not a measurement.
{"formula": "CsRbNbF6", "space_group": "P-31c", "property": "magnetic ground state among collinear orders", "method": {"name": "r²SCAN", "program": "dft", "known_error": "On insulators without a U in our tests, it told rightly whether a magnet has a net moment or is an antiferromagnet in 124 of 135, missed measured ordered moments by 0.4 μB on average, and gave an order to 9 of 22 that really have none. Its competing phases and elements may have used any of our builds. Put on one zero, their energies agreed within 0.13 meV per atom in nine of ten, but about one magnetic run in fifty ended in another state."}, "notes": ["The moments are spins alone, and a site's is that within a sphere whose radius is about 0.4 of its atom's shortest bond. That holds only a third to three quarters of a 4d or 5d ion's spin."], "caution": "Some of these results are doubtful; see the notes after them.", "structure": {"cell": {"a": 6.942, "c": 9.108}, "sites": [["Cs", "2b", 0, 0, 0], ["Rb", "2c", "1/3", "2/3", 0.25], ["Nb", "2d", "2/3", "1/3", 0.25], ["F", "12i", 0.0871, 0.4223, 0.6376]], "relaxed_in": "r²SCAN", "starting_structure": "a calculated one from the Alexandria database"}, "values": {"magnetic_order": "ferromagnetic", "kind_of_order_is_decided_in_this_method": false, "net_moment_μB_per_formula_unit": 1.0, "magnetisation_T": 0.061, "site_moments_μB": {"Nb": 0.48}, "list_of_orders": [{"order": "spins opposed in 1/3 of the Nb–Nb pairs at 6.07 Å and 2/3 at 6.94 Å", "energy_meV_per_magnetic_atom": -0.1}, {"order": "spins opposed in half of the Nb–Nb pairs at 6.07 Å and 2/3 at 6.94 Å", "energy_meV_per_magnetic_atom": -0.1}, {"order": "spins opposed in 2/3 of the Nb–Nb pairs at 6.07 Å and 2/3 at 6.94 Å", "energy_meV_per_magnetic_atom": -0.1}, {"order": "spins opposed in all of the Nb–Nb pairs at 6.07 Å and none at 6.94 Å", "energy_meV_per_magnetic_atom": 0.0}, {"order": "parallel spins", "energy_meV_per_magnetic_atom": 0}]}, "ground_state": {"method": "r²SCAN", "program": "dft", "energy_above_hull_meV_per_atom": 41}, "notes_on_the_results": {"notes": ["By their coarse meshes of k-points, the list's energies can be several meV off.", "The lowest orders that were compared lie within 1 meV per magnetic atom of each other, so in this method the crystal would order only below about 10 K, if at all, unless other pairs of spins couple more strongly.", "The magnetic order is undecided, since the lowest states are too close to rank with confidence. One of them has opposed spins and no net moment, and the values are for another.", "This is the lowest state found from seven collinear starts. The list's distances and energies, per Nb, are from rougher runs with fewer k-points, on the structure relaxed from parallel spins. The differences below zero are too small for those runs to tell, and the lowest had no final run. The list leaves out further states, from 0.0 up.", "Without a U, the gap in r²SCAN of a compound with moments on an open d shell can be several times too narrow."]}}